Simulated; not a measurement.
{"series": "Loss of SMe from M(NMe2)3(SMe) as a radical, in the gas", "what_changes": "the central atom, M", "about": "These values are gathered from the members' own records, and the series may have further members that aren't given here. A pair of members is compared in the methods that have both. The methods disagree on it if two put it in opposite orders, each by more than any stated margin, and it's otherwise too close to tell if one is within that margin. Signs are counted likewise. A percentage is null where the mean size is within the margin. Agreement between methods doesn't show that they're right.", "quantities": [{"quantity": "the reaction's enthalpy at 298 K, in kJ/mol", "methods_and_checks": [{"for": ["Ti(NMe2)3(SMe)", "Zr(NMe2)3(SMe)", "Hf(NMe2)3(SMe)"], "about": "Single points, in Gaussian bases, on PBE0-D3(BJ) structures, with shared vibrational and spin–orbit terms. CCSD(T) is in a triple-zeta basis, with MP2's correction to quadruple zeta. A member may never have been made. The check that follows covers only the members that are marked as within it. On 30 measured transition metals' bond enthalpies (nearly all to F, Cl or methyl, and none of them to Zr or Hf), ωB97M-V is off by a mean of 18 kJ/mol (4.8%), and passes the marks that were set beforehand."}, {"for": ["Si(NMe2)3(SMe)"], "about": "Single points, in Gaussian bases, on PBE0-D3(BJ) structures, with shared vibrational and spin–orbit terms. CCSD(T) is in a triple-zeta basis, with MP2's correction to quadruple zeta. A member may never have been made. The check that follows covers only the members that are marked as within it. On 36 measured main-group bond enthalpies (nearly all to H, halogens or alkyls, and none of them to Ga or In), ωB97M-V is off by a mean of 10 kJ/mol (3.1%), and passes the marks that were set beforehand."}], "members": [{"member": "Ti(NMe2)3(SMe)", "note": "ωB97M-V's reaction energy is 29 kJ/mol below CCSD(T)'s 356 (both electronic), so the main value is unsure.", "ωB97M-V": 313.9, "PBE0-D3(BJ)": 321.5, "r²SCAN-D4": 336.6, "ωB97M(2)": 341.6, "CCSD(T)": 343.3}, {"member": "Zr(NMe2)3(SMe)", "ωB97M-V": 372.7, "PBE0-D3(BJ)": 363.2, "r²SCAN-D4": 359.4, "ωB97M(2)": 374.1, "CCSD(T)": 371.3}, {"member": "Hf(NMe2)3(SMe)", "ωB97M-V": 394.9, "PBE0-D3(BJ)": 382.6, "r²SCAN-D4": 377.8, "ωB97M(2)": 396.4, "CCSD(T)": 392.6}, {"member": "Si(NMe2)3(SMe)", "ωB97M-V": 385.8, "PBE0-D3(BJ)": 365.4, "r²SCAN-D4": 352.9, "ωB97M(2)": 382.7, "CCSD(T)": 377.7}], "agreement": {"margin": 4.0, "all methods": {"on_each_member's_sign": {"agree": 4, "disagree": 0}, "on_each_pair's_order": {"agree": 5, "disagree": 1}}, "PBE0-D3(BJ) against ωB97M-V": {"on_each_member's_sign": {"agree": 4, "disagree": 0}, "on_each_pair's_order": {"agree": 5, "disagree": 0, "too_close_to_tell": 1}, "mean_difference": -8.65, "mean_absolute_difference_as_percent_of_the_mean_size": 3.4, "mean_absolute_difference_in_changes_between_members_as_percent_of_their_mean_size": 33.9}, "r²SCAN-D4 against ωB97M-V": {"on_each_member's_sign": {"agree": 4, "disagree": 0}, "on_each_pair's_order": {"agree": 5, "disagree": 1}, "mean_difference": -10.1, "mean_absolute_difference_as_percent_of_the_mean_size": 5.9, "mean_absolute_difference_in_changes_between_members_as_percent_of_their_mean_size": 66.6}, "ωB97M(2) against ωB97M-V": {"on_each_member's_sign": {"agree": 4, "disagree": 0}, "on_each_pair's_order": {"agree": 6, "disagree": 0}, "mean_difference": 6.88, "mean_absolute_difference_as_percent_of_the_mean_size": 2.3, "mean_absolute_difference_in_changes_between_members_as_percent_of_their_mean_size": 36.1}, "CCSD(T) against ωB97M-V": {"on_each_member's_sign": {"agree": 4, "disagree": 0}, "on_each_pair's_order": {"agree": 6, "disagree": 0}, "mean_difference": 4.4, "mean_absolute_difference_as_percent_of_the_mean_size": 2.8, "mean_absolute_difference_in_changes_between_members_as_percent_of_their_mean_size": 44.3}}}, {"quantity": "the length of the bond that breaks, in Å", "methods_and_checks": ["Relaxed in PBE0-D3(BJ), in the DFT code. On 33 measured gas-phase bond lengths, PBE0-D3(BJ) is off by a mean of 0.009 Å (0.5%), and passes the marks that were set beforehand."], "members": [{"member": "Ti(NMe2)3(SMe)", "PBE0-D3(BJ)": 2.345}, {"member": "Zr(NMe2)3(SMe)", "PBE0-D3(BJ)": 2.493}, {"member": "Hf(NMe2)3(SMe)", "PBE0-D3(BJ)": 2.468}, {"member": "Si(NMe2)3(SMe)", "PBE0-D3(BJ)": 2.15}]}]}